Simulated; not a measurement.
{"formula": "(C6H18N2)Cl2", "space_group": "P-1", "property": "refractive index and optical absorption", "method": {"name": "r²SCAN+rVV10 by independent particles, moved to HSE06's gap, without excitons, local fields, phonons or spin–orbit coupling", "program": "dft", "known_error": "In our tests on three crystals of molecules or rare-gas atoms the refractive index was 6 to 9% too high, partly because their relaxed cells are denser than the measured ones."}, "notes": ["The onsets rest on HSE06's gap, which is too narrow in such crystals, and leave out excitons, which lower a real edge and so take back much of that error, or reverse it. In our two tests, that gap lay 0.3 and 0.4 eV above the measured edge of absorption.", "Coordinates of k are in the reciprocal axes of the conventional cell.", "The remaining notes are on the crystal's structure and ground state.", "In a crystal of molecules, the gap in r²SCAN+rVV10 was typically 35 to 45% narrower than by G₀W₀ in our tests."], "caution": "The crystal's structure or ground state is in some doubt; see the notes after the results.", "values": {"refractive_index_at_long_wavelengths": 1.62, "electronic_permittivity": 2.61, "refractive_index_at_589_nm": 1.63, "refractive_index_at_589_nm_by_polarisation": {"at 39° from c": 1.62, "at 29° from a": 1.62, "at 48° from b": 1.65}, "birefringence_at_long_wavelengths": 0.034, "birefringence_at_589_nm": 0.037, "abbe_number": 59, "onset_of_direct_absorption_at_1_per_μm_eV": 7.07, "onset_above_band_gap_eV": 0.11, "onset_of_direct_absorption_at_10_per_μm_eV": 7.38, "direct_absorption_at_589_nm_per_μm": 0, "efficiency_of_an_ideal_solar_cell_0.5_μm_thick_by_direct_absorption_percent": 0.0}, "structure": {"cell": {"a": 5.372, "b": 6.463, "c": 7.212, "alpha": 80.19, "beta": 86.96, "gamma": 73.03}, "sites": [["C", "2i", -0.084, 0.2032, 0.1399], ["C", "2i", 0.02, 0.1134, 0.4811], ["C", "2i", 0.2306, 0.3483, 0.2665], ["H", "2i", 0.1689, 0.9324, 0.8453], ["H", "2i", 0.0103, 0.2215, 0.0033], ["H", "2i", 0.164, 0.1277, 0.5759], ["H", "2i", 0.0733, 0.495, 0.2832], ["H", "2i", 0.2324, 0.6451, 0.8427], ["H", "2i", 0.1619, 0.759, 0.5033], ["H", "2i", 0.2709, 0.021, 0.2612], ["H", "2i", 0.3759, 0.3157, 0.3755], ["H", "2i", 0.3167, 0.3658, 0.1268], ["N", "2i", 0.1185, 0.1604, 0.2859], ["Cl", "2i", 0.4528, 0.2498, 0.774]], "relaxed_in": "r²SCAN+rVV10", "starting_structure": "a measured one from the Crystallography Open Database"}, "ground_state": {"method": "r²SCAN+rVV10", "program": "dft", "energy_above_hull_meV_per_atom": 118, "magnetic_order": "none"}, "notes_on_the_results": {"notes": ["Every transition is moved up by 1.00 eV, which makes the least direct gap 7.06 eV, as in HSE06. The band gap in HSE06 is 6.96 eV, and without phonons nothing is absorbed between the two.", "The transition across r²SCAN+rVV10's least direct gap, at the zone-boundary point k = (0.5, 0.5, 0), is weak: its Kane energy 2|p|²/m is 0.77 eV, as a mean over polarisations. The first transition at that point whose mean Kane energy is 1 eV or more lies 0.41 eV higher.", "Some polarisation reaches 1 per μm at 7.06 eV, and at 7.32 eV all of them do, a spread of 0.26 eV. The first polarisation lies at 24° from c and the last at 38° from b, 88° apart.", "Up to 14 eV, the mean ε₂, smoothed by 0.1 eV, has peaks of 1.9 at 8.4 eV and 2.5 at 10.4 eV.", "The remaining notes are on the crystal's structure and ground state.", "The crystal's relaxation moved far from the starting structure.", "Its volume ends 10% smaller and its cell's c ends 11% shorter than in the measured structure from which it began. The calculation leaves out thermal and zero-point expansion.", "Another structure of this formula, in space group P2_1/c, made of separate Cl and C₆H₁₈N₂ groups whose atoms are bonded differently, lies 58 meV per atom below the crystal."]}, "run_times": {"this_property": ["HSE06 single point with band energies (28 atoms, 24 k-points, bands at 7 k-points): 8 s on 16 vCPUs (AMD EPYC).", "r²SCAN+rVV10 single point with independent-particle optics (28 atoms, 80 k-points, 40-point k-mesh for the optics, 99 bands, k·p interpolation between the k-points): 37 s on 16 vCPUs (Intel Xeon).", "r²SCAN+rVV10 single point with independent-particle optics (28 atoms, 80 k-points, 1 k-point for the optics, 47 empty bands): 14 s on 16 vCPUs (Intel Xeon).", "Together these used 16 vCPU-minutes."]}}